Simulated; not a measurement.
{"series": "On amorphous HfOF₂, one Hf atom takes one C₂H₅ after another", "what_changes": "their number", "about": "These values are gathered from the members' own records, and the series may have further members that aren't given here. A pair of members is compared in the methods that have both. The methods disagree on it if two put it in opposite orders, each by more than any stated margin, and it's otherwise too close to tell if one is within that margin. Signs are counted likewise. A percentage is null where the mean size is within the margin. Agreement between methods doesn't show that they're right.", "quantities": [{"quantity": "the energy to take up the last ligand from its acid, in eV", "methods_and_checks": ["A model of a step in thermal atomic layer etching. Materials and reagents are varied systematically, so this pair needn't be a known or workable etch. Each value is the energy of its equation's right side less the left, so a large positive one is a very unfavourable step. What isn't in square brackets is a gas. Each gas is the one written molecule, though some would condense or form dimers, as those of Al and Ga do strongly. Plane-wave PAW DFT, with no zero-point terms. Learned potentials proposed the structures, r²SCAN+rVV10 converged them, and any other method is a single point on those. RPBE has no dispersion term, so can put a state that dispersion binds, as it does a large adsorbed molecule, far too high. This sort missed our check against the temperatures at which chlorosilanes and TiCl₄ begin to etch fluoride powders, which tests only an order. Over 17 cases, the energy of an atom's whole removal from one flat face in r²SCAN+rVV10 put 28 of 38 like pairs (74%) in the measured order, where the mark was 75% and chance gives 50%. Those cases rest on seven slabs, and no other ligand or sort of surface was tested. With two or more ligands on the atom, one search alone can miss a far lower form. "], "members": [{"member": "1", "note": "[surface] + C₂H₆ → [Hf with 1 C₂H₅] + HF. It starts from a rebuilt surface, 0.24 eV below the prepared one in r²SCAN+rVV10, in which the Hf atom has moved 2.1 Å and has 6 F and 1 O as neighbours. With 1 C₂H₅, 1 of the surface's own F has gone to a new site, and that state's energy includes this, on which the methods can differ much. Its own record lists a doubt.", "r²SCAN+rVV10": 2.36, "HSE06-D3(BJ)": 2.19, "rev-vdW-DF2": 2.26, "RPBE": 2.33, "ωB97M-V": 2.34}, {"member": "2", "note": "[Hf with 1 C₂H₅] + C₂H₆ → [Hf with 2 C₂H₅] + HF. It starts from a rebuilt surface, 0.24 eV below the prepared one in r²SCAN+rVV10, in which the Hf atom has moved 2.1 Å and has 6 F and 1 O as neighbours. With 1 C₂H₅, 1 of the surface's own F has gone to a new site, and that state's energy includes this, on which the methods can differ much. With 2 C₂H₅, a form with a ligand on a neighbouring atom may lie lower. With 2 C₂H₅, 1 of the surface's own F has gone to a new site, and that state's energy includes this, on which the methods can differ much. Its own record lists a doubt.", "HSE06-D3(BJ)": 2.31, "rev-vdW-DF2": 2.4, "ωB97M-V": 2.37}, {"member": "3", "note": "[Hf with 2 C₂H₅] + C₂H₆ → [Hf with 3 C₂H₅] + HF. It starts from a rebuilt surface, 0.24 eV below the prepared one in r²SCAN+rVV10, in which the Hf atom has moved 2.1 Å and has 6 F and 1 O as neighbours. With 2 C₂H₅, a form with a ligand on a neighbouring atom may lie lower. With 2 C₂H₅, 1 of the surface's own F has gone to a new site, and that state's energy includes this, on which the methods can differ much. With 3 C₂H₅, a form with a ligand on a neighbouring atom may lie lower. With 3 C₂H₅, 1 of the surface's own F has gone to a new site, and that state's energy includes this, on which the methods can differ much. Its own record lists a doubt.", "r²SCAN+rVV10": 2.68, "HSE06-D3(BJ)": 2.5, "rev-vdW-DF2": 2.6, "ωB97M-V": 2.65}, {"member": "4", "note": "[Hf with 3 C₂H₅] + C₂H₆ → [Hf with 4 C₂H₅] + HF. It starts from a rebuilt surface, 0.24 eV below the prepared one in r²SCAN+rVV10, in which the Hf atom has moved 2.1 Å and has 6 F and 1 O as neighbours. With 3 C₂H₅, a form with a ligand on a neighbouring atom may lie lower. With 3 C₂H₅, 1 of the surface's own F has gone to a new site, and that state's energy includes this, on which the methods can differ much. With 4 C₂H₅, 1 of the surface's own F has gone to a new site, and that state's energy includes this, on which the methods can differ much. By a learned potential, the surface with 4 C₂H₅ on its Hf atom and 4 F fewer is metastable by about 0.4 eV. Its own record lists a doubt.", "r²SCAN+rVV10": 3.2, "HSE06-D3(BJ)": 2.96, "rev-vdW-DF2": 3.07, "RPBE": 3.56, "ωB97M-V": 3.12}]}, {"quantity": "the energy for the atom to leave with its ligands, in eV", "methods_and_checks": ["A model of a step in thermal atomic layer etching. Materials and reagents are varied systematically, so this pair needn't be a known or workable etch. Each value is the energy of its equation's right side less the left, so a large positive one is a very unfavourable step. What isn't in square brackets is a gas. Each gas is the one written molecule, though some would condense or form dimers, as those of Al and Ga do strongly. Plane-wave PAW DFT, with no zero-point terms. Learned potentials proposed the structures, r²SCAN+rVV10 converged them, and any other method is a single point on those. RPBE has no dispersion term, so can put a state that dispersion binds, as it does a large adsorbed molecule, far too high. This sort missed our check against the temperatures at which chlorosilanes and TiCl₄ begin to etch fluoride powders, which tests only an order. Over 17 cases, the energy of an atom's whole removal from one flat face in r²SCAN+rVV10 put 28 of 38 like pairs (74%) in the measured order, where the mark was 75% and chance gives 50%. Those cases rest on seven slabs, and no other ligand or sort of surface was tested. With two or more ligands on the atom, one search alone can miss a far lower form. "], "members": [{"member": "1", "note": "[Hf with 1 C₂H₅] → [vacancy] + HfF₃(C₂H₅). It starts from a rebuilt surface, 0.24 eV below the prepared one in r²SCAN+rVV10, in which the Hf atom has moved 2.1 Å and has 6 F and 1 O as neighbours. With 1 C₂H₅, 1 of the surface's own F has gone to a new site, and that state's energy includes this, on which the methods can differ much. Its own record lists a doubt.", "r²SCAN+rVV10": 3.18, "HSE06-D3(BJ)": 2.69, "rev-vdW-DF2": 2.26, "ωB97M-V": 3.24}, {"member": "2", "note": "[Hf with 2 C₂H₅] → [vacancy] + HfF₂(C₂H₅)₂. It starts from a rebuilt surface, 0.24 eV below the prepared one in r²SCAN+rVV10, in which the Hf atom has moved 2.1 Å and has 6 F and 1 O as neighbours. With 2 C₂H₅, a form with a ligand on a neighbouring atom may lie lower. With 2 C₂H₅, 1 of the surface's own F has gone to a new site, and that state's energy includes this, on which the methods can differ much. Its own record lists a doubt.", "HSE06-D3(BJ)": 2.77, "rev-vdW-DF2": 2.31, "RPBE": -0.16, "ωB97M-V": 3.31}, {"member": "3", "note": "[Hf with 3 C₂H₅] → [vacancy] + HfF(C₂H₅)₃. It starts from a rebuilt surface, 0.24 eV below the prepared one in r²SCAN+rVV10, in which the Hf atom has moved 2.1 Å and has 6 F and 1 O as neighbours. With 3 C₂H₅, a form with a ligand on a neighbouring atom may lie lower. With 3 C₂H₅, 1 of the surface's own F has gone to a new site, and that state's energy includes this, on which the methods can differ much. Its own record lists a doubt.", "r²SCAN+rVV10": 3.15, "HSE06-D3(BJ)": 2.78, "rev-vdW-DF2": 2.28, "ωB97M-V": 3.24}, {"member": "4", "note": "[Hf with 4 C₂H₅] → [vacancy] + Hf(C₂H₅)₄. It starts from a rebuilt surface, 0.24 eV below the prepared one in r²SCAN+rVV10, in which the Hf atom has moved 2.1 Å and has 6 F and 1 O as neighbours. With 4 C₂H₅, 1 of the surface's own F has gone to a new site, and that state's energy includes this, on which the methods can differ much. By a learned potential, the surface with 4 C₂H₅ on its Hf atom and 4 F fewer is metastable by about 0.4 eV. Its own record lists a doubt.", "r²SCAN+rVV10": 2.63, "HSE06-D3(BJ)": 2.36, "rev-vdW-DF2": 1.81, "RPBE": -1.61, "ωB97M-V": 2.74}]}, {"quantity": "the energy of the whole removal from this site, in eV", "methods_and_checks": ["A model of a step in thermal atomic layer etching. Materials and reagents are varied systematically, so this pair needn't be a known or workable etch. Each value is the energy of its equation's right side less the left, so a large positive one is a very unfavourable step. What isn't in square brackets is a gas. Each gas is the one written molecule, though some would condense or form dimers, as those of Al and Ga do strongly. Plane-wave PAW DFT, with no zero-point terms. Learned potentials proposed the structures, r²SCAN+rVV10 converged them, and any other method is a single point on those. RPBE has no dispersion term, so can put a state that dispersion binds, as it does a large adsorbed molecule, far too high. This sort missed our check against the temperatures at which chlorosilanes and TiCl₄ begin to etch fluoride powders, which tests only an order. Over 17 cases, the energy of an atom's whole removal from one flat face in r²SCAN+rVV10 put 28 of 38 like pairs (74%) in the measured order, where the mark was 75% and chance gives 50%. Those cases rest on seven slabs, and no other ligand or sort of surface was tested. With two or more ligands on the atom, one search alone can miss a far lower form. "], "members": [{"member": "1", "note": "[surface] + C₂H₆ → [vacancy] + HfF₃(C₂H₅) + HF. It starts from a rebuilt surface, 0.24 eV below the prepared one in r²SCAN+rVV10, in which the Hf atom has moved 2.1 Å and has 6 F and 1 O as neighbours. Its own record lists a doubt.", "r²SCAN+rVV10": 5.54, "HSE06-D3(BJ)": 4.88, "rev-vdW-DF2": 4.52, "ωB97M-V": 5.59}, {"member": "2", "note": "[surface] + 2 C₂H₆ → [vacancy] + HfF₂(C₂H₅)₂ + 2 HF. It starts from a rebuilt surface, 0.24 eV below the prepared one in r²SCAN+rVV10, in which the Hf atom has moved 2.1 Å and has 6 F and 1 O as neighbours. Its own record lists a doubt.", "r²SCAN+rVV10": 8.05, "HSE06-D3(BJ)": 7.27, "rev-vdW-DF2": 6.97, "ωB97M-V": 8.03}, {"member": "3", "note": "[surface] + 3 C₂H₆ → [vacancy] + HfF(C₂H₅)₃ + 3 HF. It starts from a rebuilt surface, 0.24 eV below the prepared one in r²SCAN+rVV10, in which the Hf atom has moved 2.1 Å and has 6 F and 1 O as neighbours. Its own record lists a doubt.", "r²SCAN+rVV10": 10.66, "HSE06-D3(BJ)": 9.78, "rev-vdW-DF2": 9.54, "RPBE": 7.69, "ωB97M-V": 10.6}, {"member": "4", "note": "[surface] + 4 C₂H₆ → [vacancy] + Hf(C₂H₅)₄ + 4 HF. It starts from a rebuilt surface, 0.24 eV below the prepared one in r²SCAN+rVV10, in which the Hf atom has moved 2.1 Å and has 6 F and 1 O as neighbours. Its own record lists a doubt.", "r²SCAN+rVV10": 13.34, "HSE06-D3(BJ)": 12.33, "rev-vdW-DF2": 12.14, "RPBE": 10.36, "ωB97M-V": 13.23}]}, {"quantity": "the energy to take up the last ligand from another reagent, in eV", "methods_and_checks": ["A model of a step in thermal atomic layer etching. Materials and reagents are varied systematically, so this pair needn't be a known or workable etch. Each value is the energy of its equation's right side less the left, so a large positive one is a very unfavourable step. What isn't in square brackets is a gas. Each gas is the one written molecule, though some would condense or form dimers, as those of Al and Ga do strongly. Plane-wave PAW DFT, with no zero-point terms. Learned potentials proposed the structures, r²SCAN+rVV10 converged them, and any other method is a single point on those. RPBE has no dispersion term, so can put a state that dispersion binds, as it does a large adsorbed molecule, far too high. This sort missed our check against the temperatures at which chlorosilanes and TiCl₄ begin to etch fluoride powders, which tests only an order. Over 17 cases, the energy of an atom's whole removal from one flat face in r²SCAN+rVV10 put 28 of 38 like pairs (74%) in the measured order, where the mark was 75% and chance gives 50%. Those cases rest on seven slabs, and no other ligand or sort of surface was tested. With two or more ligands on the atom, one search alone can miss a far lower form. "], "members": [{"member": "1", "note": "[surface] + Zn(C₂H₅)₂ → [Hf with 1 C₂H₅] + ZnF(C₂H₅). It starts from a rebuilt surface, 0.24 eV below the prepared one in r²SCAN+rVV10, in which the Hf atom has moved 2.1 Å and has 6 F and 1 O as neighbours. With 1 C₂H₅, 1 of the surface's own F has gone to a new site, and that state's energy includes this, on which the methods can differ much. Its own record lists a doubt.", "HSE06-D3(BJ)": 0.97, "rev-vdW-DF2": 1.0, "ωB97M-V": 1.08}, {"member": "2", "note": "[Hf with 1 C₂H₅] + Zn(C₂H₅)₂ → [Hf with 2 C₂H₅] + ZnF(C₂H₅). It starts from a rebuilt surface, 0.24 eV below the prepared one in r²SCAN+rVV10, in which the Hf atom has moved 2.1 Å and has 6 F and 1 O as neighbours. With 1 C₂H₅, 1 of the surface's own F has gone to a new site, and that state's energy includes this, on which the methods can differ much. With 2 C₂H₅, a form with a ligand on a neighbouring atom may lie lower. With 2 C₂H₅, 1 of the surface's own F has gone to a new site, and that state's energy includes this, on which the methods can differ much. Its own record lists a doubt.", "r²SCAN+rVV10": 1.16, "HSE06-D3(BJ)": 1.1, "rev-vdW-DF2": 1.13, "ωB97M-V": 1.11}, {"member": "3", "note": "[Hf with 2 C₂H₅] + Zn(C₂H₅)₂ → [Hf with 3 C₂H₅] + ZnF(C₂H₅). It starts from a rebuilt surface, 0.24 eV below the prepared one in r²SCAN+rVV10, in which the Hf atom has moved 2.1 Å and has 6 F and 1 O as neighbours. With 2 C₂H₅, a form with a ligand on a neighbouring atom may lie lower. With 2 C₂H₅, 1 of the surface's own F has gone to a new site, and that state's energy includes this, on which the methods can differ much. With 3 C₂H₅, a form with a ligand on a neighbouring atom may lie lower. With 3 C₂H₅, 1 of the surface's own F has gone to a new site, and that state's energy includes this, on which the methods can differ much. Its own record lists a doubt.", "r²SCAN+rVV10": 1.36, "HSE06-D3(BJ)": 1.29, "rev-vdW-DF2": 1.33, "ωB97M-V": 1.39}, {"member": "4", "note": "[Hf with 3 C₂H₅] + Zn(C₂H₅)₂ → [Hf with 4 C₂H₅] + ZnF(C₂H₅). It starts from a rebuilt surface, 0.24 eV below the prepared one in r²SCAN+rVV10, in which the Hf atom has moved 2.1 Å and has 6 F and 1 O as neighbours. With 3 C₂H₅, a form with a ligand on a neighbouring atom may lie lower. With 3 C₂H₅, 1 of the surface's own F has gone to a new site, and that state's energy includes this, on which the methods can differ much. With 4 C₂H₅, 1 of the surface's own F has gone to a new site, and that state's energy includes this, on which the methods can differ much. By a learned potential, the surface with 4 C₂H₅ on its Hf atom and 4 F fewer is metastable by about 0.4 eV. Its own record lists a doubt.", "r²SCAN+rVV10": 1.88, "HSE06-D3(BJ)": 1.75, "rev-vdW-DF2": 1.8, "ωB97M-V": 1.86}]}, {"quantity": "the energy of the whole removal from this site by that reagent, in eV", "methods_and_checks": ["A model of a step in thermal atomic layer etching. Materials and reagents are varied systematically, so this pair needn't be a known or workable etch. Each value is the energy of its equation's right side less the left, so a large positive one is a very unfavourable step. What isn't in square brackets is a gas. Each gas is the one written molecule, though some would condense or form dimers, as those of Al and Ga do strongly. Plane-wave PAW DFT, with no zero-point terms. Learned potentials proposed the structures, r²SCAN+rVV10 converged them, and any other method is a single point on those. RPBE has no dispersion term, so can put a state that dispersion binds, as it does a large adsorbed molecule, far too high. This sort missed our check against the temperatures at which chlorosilanes and TiCl₄ begin to etch fluoride powders, which tests only an order. Over 17 cases, the energy of an atom's whole removal from one flat face in r²SCAN+rVV10 put 28 of 38 like pairs (74%) in the measured order, where the mark was 75% and chance gives 50%. Those cases rest on seven slabs, and no other ligand or sort of surface was tested. With two or more ligands on the atom, one search alone can miss a far lower form. "], "members": [{"member": "1", "note": "[surface] + Zn(C₂H₅)₂ → [vacancy] + HfF₃(C₂H₅) + ZnF(C₂H₅). It starts from a rebuilt surface, 0.24 eV below the prepared one in r²SCAN+rVV10, in which the Hf atom has moved 2.1 Å and has 6 F and 1 O as neighbours. Its own record lists a doubt.", "r²SCAN+rVV10": 4.22, "HSE06-D3(BJ)": 3.66, "rev-vdW-DF2": 3.25, "ωB97M-V": 4.32}, {"member": "2", "note": "[surface] + 2 Zn(C₂H₅)₂ → [vacancy] + HfF₂(C₂H₅)₂ + 2 ZnF(C₂H₅). It starts from a rebuilt surface, 0.24 eV below the prepared one in r²SCAN+rVV10, in which the Hf atom has moved 2.1 Å and has 6 F and 1 O as neighbours. Its own record lists a doubt.", "r²SCAN+rVV10": 5.41, "HSE06-D3(BJ)": 4.83, "rev-vdW-DF2": 4.43, "ωB97M-V": 5.51}, {"member": "3", "note": "[surface] + 3 Zn(C₂H₅)₂ → [vacancy] + HfF(C₂H₅)₃ + 3 ZnF(C₂H₅). It starts from a rebuilt surface, 0.24 eV below the prepared one in r²SCAN+rVV10, in which the Hf atom has moved 2.1 Å and has 6 F and 1 O as neighbours. Its own record lists a doubt.", "r²SCAN+rVV10": 6.7, "HSE06-D3(BJ)": 6.13, "rev-vdW-DF2": 5.73, "ωB97M-V": 6.82}, {"member": "4", "note": "[surface] + 4 Zn(C₂H₅)₂ → [vacancy] + Hf(C₂H₅)₄ + 4 ZnF(C₂H₅). It starts from a rebuilt surface, 0.24 eV below the prepared one in r²SCAN+rVV10, in which the Hf atom has moved 2.1 Å and has 6 F and 1 O as neighbours. Its own record lists a doubt.", "r²SCAN+rVV10": 8.07, "HSE06-D3(BJ)": 7.46, "rev-vdW-DF2": 7.07, "ωB97M-V": 8.18}]}]}